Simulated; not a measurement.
{"reaction": "RhCl(CO)2 + SiH4 → RhH(CO)2 + SiH3Cl", "what": "Exchange of Cl in dicarbonylchlororhodium with SiH4, giving the hydride and SiH3–Cl, in the gas", "ligands": {"CO": "carbonyl"}, "about": "Each species is calculated as one uncharged molecule in vacuum, in its lowest form found, whatever its form in a real solid, liquid or vapour. Molecules are chosen to fill series, and some have never been made.", "series": ["Exchange of Cl in RhCl(CO)2 with a co-reactant, in the gas"], "method": {"program": "The DFT code, in Gaussian basis sets, with all electrons and scalar relativity (X2C).", "structures": "Shapes, conformers and spins were searched with the learned potential OrbMol-v2. The lowest few of each spin were then relaxed in PBE0-D3(BJ), which also gave the harmonic vibrations. That used x2c-TZVPPall on C and H, and the energies' basis on other atoms.", "energies": "Single points on those structures, each with a search for lower electronic states, in x2c-TZVPPall (quadruple zeta from K on) with added diffuse functions, and with no counterpoise correction. Open shells are unrestricted, and so is a singlet where that lowers it. Each species has the spin that is lowest in ωB97M-V, which is the main method. ωB97M(2) is a double hybrid. Its second-order term can fail badly for a partly filled d shell, above all in the first row.", "CCSD(T)": "On restricted Hartree–Fock orbitals, in x2c-TZVPPall, plus MP2's change on going to x2c-QZVPPall with added diffuse functions. Hf to Hg instead have cc-pwCVTZ-PP and cc-pwCVQZ-PP, with core potentials. The valence is correlated, with any shells just under it, and the rest is frozen. It isn't extrapolated to a complete basis.", "thermal_terms": "An ideal gas at 1 bar, of rigid rotors with PBE0-D3(BJ)'s unscaled harmonic vibrations. The entropy of modes under about 100 cm⁻¹ is damped by Grimme's formula. Only one conformer counts, so entropies and free energies of floppy molecules are rough. All the methods share these terms, and the spin–orbit shift.", "charges_and_bond_orders": "Intrinsic charges and spin populations come from the DFT code's own form of intrinsic atomic orbitals, and bond orders are Wiberg–Mayer indices in similar orbitals.", "spin_orbit_coupling": "Its shift is that of self-consistent two-component PBE0, in a triple-zeta basis with spin–orbit core potentials on heavy atoms. A light degenerate radical has its first-order lowering instead, and a free F, Cl or Br atom has its hydride's shift plus that lowering (an atom's from the DFT code's built-in PBE atom)."}, "check_against_measurements": "This reaction counts as unchecked, as the check had too few cases like it. On 30 measured exchange enthalpies (nearly all the mean, per ligand, of replacing all of a centre's halides, methyls or hydrides with HF or water), ωB97M-V is off by a mean of 5 kJ/mol (11%), and passes the marks that were set beforehand.", "check_of_the_search": "Of 139 random reactions that were searched again, with 2.5 times the effort and other random starts, 0 of 263 species and 2 of 32 saddles came out over 4 kJ/mol lower. The largest fall in a barrier was 41 kJ/mol (13%). The reaction enthalpies moved by a mean of 0.1 kJ/mol (0.04%). That leaves out 1 whose repeat hadn't ended.", "products_less_reactants": {"enthalpy_at_298_K_kJ_per_mol": {"ωB97M-V": -2.4, "PBE0-D3(BJ)": 5.2, "r²SCAN-D4": 12.9, "ωB97M(2)": 9.0, "CCSD(T)": 2.8}, "agreement": "The 5 values leave its sign open, as at least one is within 4 kJ/mol of zero. They span 15 kJ/mol.", "its_parts_kJ_per_mol": {"ωB97M-V electronic energy": -1.7, "spin–orbit shift": 0.1, "PBE0-D3(BJ) zero-point energy": 0.2, "heating to 298 K": -1.0}, "PBE0-D3(BJ)_entropy_at_298_K_J_per_mol_K": 20, "ωB97M-V_Gibbs_energy_at_1_bar_kJ_per_mol": {"298 K": -8, "500 K": -13, "700 K": -19}, "D3(BJ)_dispersion's_part_of_PBE0's_value_kJ_per_mol": 1.5}, "barrier": {"path": "One step, in the reactant's spin, in which one molecule of silane passes a hydrogen to the centre and takes the ligand, through a four-membered ring. No other mechanism was searched, and one may be faster. Oxidative addition followed by reductive elimination, a common path on a centre with d electrons to spare, wasn't searched.", "no_result": "In 48 tries the learned potential OrbMol-v2 found no saddle point that joins these reactants and products. That doesn't show that there is none."}, "species": [{"species": "RhCl(CO)2", "name": "dicarbonylchlororhodium", "formula": "C2ClO2Rh", "spin": "singlet", "spins_tried": ["singlet", "triplet"], "starts_relaxed": {"by the learned potential": 22, "by DFT, until clearly higher": 11}, "in_PBE0-D3(BJ)": {"bonds_to_the_centre": [{"ligand": "Cl", "count": 1, "distances_Å": {"Rh–Cl": 2.231}, "bond_order": 0.55, "relaxed_force_constant_N_per_m": 233, "ligand's_intrinsic_charge_e": -0.52}, {"ligand": "CO", "count": 1, "distances_Å": {"Rh–C": 1.854}, "bond_order": 0.97, "relaxed_force_constant_N_per_m": 308, "ligand's_intrinsic_charge_e": -0.02}, {"ligand": "CO", "count": 1, "distances_Å": {"Rh–C": 1.792}, "bond_order": 1.2, "relaxed_force_constant_N_per_m": 396, "ligand's_intrinsic_charge_e": 0.09}], "angles_degrees": {"C–Rh–C": [87], "C–Rh–Cl": [104, 168]}, "centre's_charge_e": {"intrinsic": 0.44, "Bader": 0.59}, "dipole_moment_D": 2.63, "highest_filled_level_eV": -7.83, "orbital_gap_eV": 4.46, "zero_point_energy_kJ_per_mol": 47.6, "entropy_at_298_K_J_per_mol_K": 357, "strongest_harmonic_infrared_bands_[cm⁻¹,km/mol]": [[378, 49], [495, 18], [645, 21], [2124, 883], [2191, 540]], "atoms_Å": "Rh 0.000 0.000 0.000; Cl 0.558 -1.917 -0.994; C -0.297 1.754 0.522; O -0.474 2.832 0.833; C -0.834 -0.502 1.504; O -1.361 -0.835 2.454"}}, {"species": "SiH4", "name": "silane", "formula": "H4Si", "smiles": "[SiH4]", "spin": "singlet"}, {"species": "RhH(CO)2", "name": "dicarbonylhydridorhodium", "formula": "C2HO2Rh", "spin": "singlet", "spins_tried": ["singlet", "triplet"], "starts_relaxed": {"by the learned potential": 22, "by DFT, until clearly higher": 11}, "in_PBE0-D3(BJ)": {"bonds_to_the_centre": [{"ligand": "H", "count": 1, "distances_Å": {"Rh–H": 1.515}, "bond_order": 0.87, "relaxed_force_constant_N_per_m": 295, "ligand's_intrinsic_charge_e": -0.01}, {"ligand": "CO", "count": 2, "distances_Å": {"Rh–C": 1.893}, "bond_order": 0.87, "relaxed_force_constant_N_per_m": 237, "ligand's_intrinsic_charge_e": -0.06}], "angles_degrees": {"C–Rh–C": [154], "C–Rh–H": [82]}, "centre's_charge_e": {"intrinsic": 0.12, "Bader": 0.26}, "dipole_moment_D": 1.54, "highest_filled_level_eV": -6.61, "orbital_gap_eV": 3.95, "zero_point_energy_kJ_per_mol": 60.6, "entropy_at_298_K_J_per_mol_K": 331, "strongest_harmonic_infrared_bands_[cm⁻¹,km/mol]": [[164, 12], [416, 108], [2105, 1925], [2185, 63], [2248, 22]], "atoms_Å": "Rh 0.000 0.000 0.000; H 1.392 -0.580 -0.145; C 0.860 1.545 -0.677; O 1.507 2.430 -0.972; C -0.192 -1.450 1.201; O -0.146 -2.276 1.980"}}, {"species": "SiH3Cl", "name": "chlorosilane", "formula": "H3ClSi", "spin": "singlet", "starts_relaxed": {"by the learned potential": 16, "by DFT, until clearly higher": 3}, "in_PBE0-D3(BJ)": {"bonds_to_the_centre": [{"ligand": "H", "count": 3, "distances_Å": {"Si–H": 1.48}, "bond_order": 0.94, "relaxed_force_constant_N_per_m": 290, "ligand's_intrinsic_charge_e": -0.12}, {"ligand": "Cl", "count": 1, "distances_Å": {"Si–Cl": 2.055}, "bond_order": 0.91, "relaxed_force_constant_N_per_m": 284, "ligand's_intrinsic_charge_e": -0.34}], "angles_degrees": {"Cl–Si–H": [108], "H–Si–H": [110]}, "centre's_charge_e": {"intrinsic": 0.7, "Bader": 2.76}, "dipole_moment_D": 1.29, "highest_filled_level_eV": -9.04, "orbital_gap_eV": 8.58, "zero_point_energy_kJ_per_mol": 68.4, "entropy_at_298_K_J_per_mol_K": 251, "strongest_harmonic_infrared_bands_[cm⁻¹,km/mol]": [[548, 68], [654, 44], [940, 341], [2242, 52], [2255, 182]], "atoms_Å": "Si 0.000 0.000 0.000; H 1.077 -0.801 -0.624; H 0.398 1.422 0.091; H -0.330 -0.532 1.341; Cl -1.676 -0.131 -1.182"}}], "run_times": ["search over shapes, conformers and spins, with the learned potential OrbMol-v2, 4 runs (5 to 6 atoms): 10 to 31 s each on 4 vCPUs (AMD EPYC).", "PBE0-D3(BJ) relaxations and vibrations, in the DFT code, 4 runs (5 to 6 atoms): 10 to 1,368 s each on 4 vCPUs (AMD EPYC).", "single points in four functionals, with PBE0's charges and bond orders, in the DFT code, 4 runs (5 to 6 atoms): 12 to 144 s each on 4 vCPUs (AMD EPYC).", "PBE0 single points without and with spin–orbit coupling, in the DFT code, 4 runs (5 to 6 atoms): 2 to 12 s each on 4 vCPUs (AMD EPYC).", "CCSD(T) in a triple-zeta basis, and MP2 in a quadruple-zeta one, in the DFT code, 2 runs (6 atoms): 28 to 55 s each on 8 vCPUs (AMD EPYC).", "CCSD(T) in a triple-zeta basis, and MP2 in a quadruple-zeta one, in the DFT code, 2 runs (5 atoms): 5 to 6 s each on 4 vCPUs (AMD EPYC).", "search for the saddle point, with the learned potential OrbMol-v2 (11 atoms): 338 s on 4 vCPUs (AMD EPYC)."]}